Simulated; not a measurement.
{"formula": "SrPdO3", "space_group": "Cmcm", "property": "phonon spectrum", "method": {"name": "harmonic phonons by finite displacements in r²SCAN", "program": "The DFT code for the forces and phonopy 4.13 for the interpolation, with our own scripts for the force constants and sums", "known_error": "In our tests of r²SCAN on insulators without moments, the highest optical frequency at Γ, without any longitudinal shift, was typically 1.3% from the measured one (91 crystals) and the entropy at 298 K 1.2% (62), with nine in ten within about 6 and 4%, but one soft polar mode was 30% too low."}, "notes": ["The force constants are from frozen waves at 14 distinct wavevectors, on a superlattice that is at least 12 Å across.", "The LO–TO splitting is from Born charges and ε∞ found by perturbation theory with r²SCAN.", "The optical frequencies at Γ are without the shift of the longitudinal modes.", "The sums over the modes are given whether or not the crystal survives to each temperature, and leave out anharmonicity and thermal expansion.", "An instability between the calculated wavevectors could be missed, as could a weak one to a uniform strain.", "The Debye temperature is that of a Debye spectrum with the same mean frequency, and can lie far from the usual one, which rests on the sound waves.", "The dispersion's lines are in the reciprocal axes of the conventional cell, and run from Γ up to the wave that doubles the primitive cell. A point with * is interpolated, which is least sure for the lowest branches, and can make a real mode imaginary. At ζ = 0 the longitudinal modes have their shift for that direction.", "Wavevectors q are in the reciprocal axes of the conventional cell. After ≡ comes the shortest equivalent one."], "caution": "The crystal's structure or ground state is in some doubt; see the notes after the results.", "structure": {"cell": {"a": 3.167, "b": 10.214, "c": 7.582}, "sites": [["Sr", "4c", 0, 0.2497, 0.25], ["Pd", "4a", 0, 0, 0], ["O", "4c", 0, 0.9318, 0.25], ["O", "8f", 0, 0.3771, 0.5431]], "relaxed_in": "r²SCAN", "starting_structure": "a calculated one from the Open Quantum Materials Database"}, "values": {"has_imaginary_modes": false, "highest_frequency_cm-1": 618, "optical_frequencies_at_gamma_cm-1": [109, 137, 138, 145, 150, 170, 197, 201, 233, 272, 291, 305, 323, 398, 430, 449, 453, 457, 484, 484, 513, 525, 527, 546, 546, 548, 591], "highest_longitudinal_frequency_at_gamma_cm-1": 618, "frequencies_at_zone_boundary_cm-1": {"q = (0, 0, 1/2)": [67, 67, 77, 77, 140, 140, 140, 140, 194, 194, 203, 203, 284, 284, 310, 310, 422, 422, 455, 455, 484, 484, 490, 490, 523, 523, 539, 539, 600, 600], "q = (1, 0, 0) ≡ (0, 1, 0)": [96, 100, 101, 106, 115, 117, 125, 147, 163, 183, 203, 255, 271, 290, 310, 317, 399, 435, 471, 475, 477, 480, 487, 503, 514, 539, 543, 552, 591, 607], "q = (1, 0, 1/2) ≡ (0, 1, 1/2)": [100, 100, 109, 109, 121, 121, 127, 127, 188, 188, 211, 211, 283, 283, 312, 312, 422, 422, 474, 474, 475, 475, 477, 477, 517, 517, 576, 576, 597, 597], "q = (1/2, 1/2, 0)": [121, 129, 129, 131, 176, 180, 215, 232, 233, 275, 278, 294, 316, 317, 365, 373, 406, 410, 426, 441, 443, 449, 458, 511, 512, 519, 523, 530, 550, 588], "q = (1/2, 1/2, 1/2)": [124, 124, 130, 130, 188, 188, 231, 231, 242, 242, 280, 280, 314, 314, 390, 390, 395, 395, 445, 445, 447, 447, 472, 472, 513, 513, 519, 519, 585, 585]}, "dispersion_cm-1": {"(ζ, 0, 0)": {"ζ = 0": [0, 0, 0, 109, 137, 139, 145, 150, 170, 197, 201, 233, 272, 301, 305, 323, 398, 430, 449, 453, 484, 484, 513, 525, 527, 546, 546, 548, 591, 597], "ζ = 1/2": [124, 126, 130, 130, 176, 180, 212, 232, 235, 274, 283, 291, 316, 317, 365, 373, 402, 413, 426, 433, 446, 455, 467, 500, 506, 520, 529, 531, 550, 588], "ζ = 1": [96, 100, 101, 106, 115, 117, 125, 147, 163, 183, 203, 255, 271, 290, 310, 317, 399, 435, 471, 475, 477, 480, 487, 503, 514, 539, 543, 552, 591, 607]}, "(0, ζ, 0)": {"ζ = 0": [0, 0, 0, 109, 137, 138, 145, 150, 170, 197, 227, 262, 272, 291, 305, 323, 398, 432, 449, 453, 457, 484, 484, 513, 525, 529, 546, 548, 591, 598], "ζ = 1/2": [56, 56, 87, 112, 128, 129, 137, 142, 153, 197, 231, 248, 271, 291, 307, 320, 399, 432, 461, 464, 465, 482, 483, 515, 520, 532, 544, 550, 591, 603], "ζ = 1": [96, 100, 101, 106, 115, 117, 125, 147, 163, 183, 203, 255, 271, 290, 310, 317, 399, 435, 471, 475, 477, 480, 487, 503, 514, 539, 543, 552, 591, 607]}, "(0, 0, ζ)": {"ζ = 0": [0, 0, 0, 109, 137, 138, 146, 150, 183, 197, 201, 233, 272, 291, 305, 323, 408, 430, 449, 453, 457, 484, 484, 513, 525, 527, 546, 546, 591, 618], "ζ = 1/4*": [34, 39, 74, 96, 115, 139, 139, 175, 182, 189, 201, 224, 276, 289, 306, 317, 415, 428, 454, 456, 461, 484, 484, 516, 516, 532, 537, 544, 593, 612], "ζ = 1/2": [67, 67, 77, 77, 140, 140, 140, 140, 194, 194, 203, 203, 284, 284, 310, 310, 422, 422, 455, 455, 484, 484, 490, 490, 523, 523, 539, 539, 600, 600]}}, "density_of_states": {"bin_width_cm-1": 40, "percent_of_modes": [0, 1, 5, 12, 9, 8, 4, 8, 3, 5, 6, 11, 10, 10, 6, 0]}, "mean_frequency_cm-1": 342, "mean_frequency_by_element_cm-1": {"Sr": 158, "Pd": 250, "O": 434}, "debye_temperature_of_the_mean_frequency_K": 656, "widest_gap_cm-1": 0, "zero_point_energy_meV_per_atom": 63.6, "vibrational_free_energy_meV_per_atom": {"50 K": 64, "100 K": 62, "200 K": 54, "298 K": 38, "600 K": -48, "1000 K": -217}, "vibrational_entropy_J_per_K_mol_atoms": {"50 K": 0.9, "100 K": 4.2, "200 K": 12.1, "298 K": 19.1, "600 K": 34.3, "1000 K": 46.5}, "isochoric_heat_capacity_J_per_K_mol_atoms": {"50 K": 2.5, "100 K": 7.5, "200 K": 15.4, "298 K": 19.5, "600 K": 23.3, "1000 K": 24.3}, "isochoric_specific_heat_at_298_K_J_per_g_K": 0.403, "mean_on_site_force_constant_N_per_m": {"Sr": 148, "Pd": 497, "O": 190}, "rms_displacement_along_one_axis_at_298_K_Å": {"Sr": 0.07, "Pd": 0.053, "O": 0.072}, "rms_displacement_along_one_axis_at_0_K_Å": {"Sr": 0.037, "Pd": 0.029, "O": 0.053}, "rms_displacement_by_axis_at_298_K_Å": {"Sr": {"a": 0.064, "b": 0.076, "c": 0.072}, "Pd": {"a": 0.05, "b": 0.056, "c": 0.053}, "O": {"a": 0.074, "b": 0.072, "c": 0.072}}}, "ground_state": {"method": "r²SCAN", "program": "dft", "energy_above_hull_meV_per_atom": 23, "magnetic_order": "none"}, "notes_on_the_results": {"notes": ["The zone's boundary is listed only where a wave doubles the cell. The softest mode there has 46% of its kinetic energy on Sr, 36% on Pd and 19% on O, and moves the atoms mostly along a.", "The spectrum has no gap wider than 6 cm⁻¹.", "The remaining notes are on the crystal's structure and ground state.", "Another structure of this formula, one from OQMD in space group C222_1, lies 14 meV per atom below the crystal.", "In our tests on compounds of Rh, Ir, Pd, Pt or Au with oxygen or a halogen, so narrow a gap in r²SCAN was typically 45 to 65% narrower than HSE06's, which may itself be too wide."]}, "run_times": {"this_property": ["r²SCAN single point (10 atoms, 640 k-points): 25 s on 4 vCPUs (Intel Xeon).", "r²SCAN single point, 101 runs: from 16 s (10 atoms, 640 k-points) to 2.5 min (40 atoms, 160 k-points) on 16 vCPUs, summing to 2.0 h.", "r²SCAN DFPT permittivity and Born charges with their ground state (10 atoms, 180 k-points, further k-points of its own for the field's response): 44 s on 16 vCPUs (Intel Xeon).", "phonopy, phonon spectrum and thermal properties from given force constants (10 atoms): 3 s on 4 vCPUs (Intel Xeon).", "phonopy, phonon density of states from given force constants (10 atoms): 3 s on 4 vCPUs (Intel Xeon).", "phonopy, phonon dispersion from given force constants (10 atoms): 3 s on 4 vCPUs (Intel Xeon).", "Together these used 33 vCPU-hours."]}}